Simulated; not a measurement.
{"series": "H replaced by X (4.8 per nm², or 2/3 for each (1×1) cell of the unreconstructed face), on Ge(111), with one H on each top Ge atom", "what_changes": "the halogen X", "about": "These values are gathered from the members' own records, and the series may have further members that aren't given here. A pair of members is compared in the methods that have both. The methods disagree on it if two put it in opposite orders, each by more than any stated margin, and it's otherwise too close to tell if one is within that margin. Signs are counted likewise. A percentage is null where the mean size is within the margin. Agreement between methods doesn't show that they're right.", "quantities": [{"quantity": "the mean energy of H(surface) + HX(g) → X(surface) + H₂(g), in eV", "methods_and_checks": ["r²SCAN+rVV10, on the lowest structures that a search on learned potentials and DFT's relaxations found. A mean or a change counts from the starting surface. RPBE, rev-vdW-DF2 and HSE06 are single points on the r²SCAN+rVV10 structures and lattice, and of those only rev-vdW-DF2 has dispersion. The cell keeps the untreated lattice, so a modified layer can be strained. Energies have no zero-point, thermal or spin–orbit terms, and none is a barrier. Against measurements, r²SCAN+rVV10 overbound atoms on metals by a mean 12% of their bonds (28% for halogens), where RPBE erred by 5%, and its shifts of levels were off by 38%. Both missed our marks. No binding energy was checked on a semiconductor."], "members": [{"member": "F", "note": "The added atoms lie on the surface, and break none of its back bonds.", "r²SCAN+rVV10": -0.34, "RPBE": -0.25, "rev-vdW-DF2": -0.35, "HSE06": -0.14}, {"member": "Cl", "note": "The added atoms lie on the surface, and break none of its back bonds.", "r²SCAN+rVV10": -0.68, "RPBE": -0.46, "rev-vdW-DF2": -0.69, "HSE06": -0.45}, {"member": "Br", "note": "The added atoms lie on the surface, and break none of its back bonds.", "r²SCAN+rVV10": -0.86, "RPBE": -0.59, "rev-vdW-DF2": -0.88, "HSE06": -0.61}, {"member": "I", "note": "The added atoms lie on the surface, and break none of its back bonds.", "r²SCAN+rVV10": -0.94, "RPBE": -0.56, "rev-vdW-DF2": -0.95, "HSE06": -0.65}], "agreement": {"margin": 0.03, "all methods": {"on_each_member's_sign": {"agree": 4, "disagree": 0}, "on_each_pair's_order": {"agree": 5, "disagree": 0, "too_close_to_tell": 1}}, "RPBE against r²SCAN+rVV10": {"on_each_member's_sign": {"agree": 4, "disagree": 0}, "on_each_pair's_order": {"agree": 5, "disagree": 0, "too_close_to_tell": 1}, "mean_difference": 0.24, "mean_absolute_difference_as_percent_of_the_mean_size": 34.0, "mean_absolute_difference_in_changes_between_members_as_percent_of_their_mean_size": 46.5}, "rev-vdW-DF2 against r²SCAN+rVV10": {"on_each_member's_sign": {"agree": 4, "disagree": 0}, "on_each_pair's_order": {"agree": 6, "disagree": 0}, "mean_difference": -0.0125, "mean_absolute_difference_as_percent_of_the_mean_size": 1.8, "mean_absolute_difference_in_changes_between_members_as_percent_of_their_mean_size": 1.5}, "HSE06 against r²SCAN+rVV10": {"on_each_member's_sign": {"agree": 4, "disagree": 0}, "on_each_pair's_order": {"agree": 6, "disagree": 0}, "mean_difference": 0.242, "mean_absolute_difference_as_percent_of_the_mean_size": 34.4, "mean_absolute_difference_in_changes_between_members_as_percent_of_their_mean_size": 14.6}}}, {"quantity": "the rise of the vacuum level over the slab's inside, in eV", "methods_and_checks": ["r²SCAN+rVV10, on the lowest structures that a search on learned potentials and DFT's relaxations found. A mean or a change counts from the starting surface. RPBE, rev-vdW-DF2 and HSE06 are single points on the r²SCAN+rVV10 structures and lattice, and of those only rev-vdW-DF2 has dispersion. The cell keeps the untreated lattice, so a modified layer can be strained. Energies have no zero-point, thermal or spin–orbit terms, and none is a barrier. Against measurements, r²SCAN+rVV10 overbound atoms on metals by a mean 12% of their bonds (28% for halogens), where RPBE erred by 5%, and its shifts of levels were off by 38%. Both missed our marks. No binding energy was checked on a semiconductor."], "members": [{"member": "F", "r²SCAN+rVV10": 1.86, "RPBE": 1.75, "rev-vdW-DF2": 1.78, "HSE06": 1.95}, {"member": "Cl", "r²SCAN+rVV10": 1.37, "RPBE": 1.3, "rev-vdW-DF2": 1.29, "HSE06": 1.42}, {"member": "Br", "r²SCAN+rVV10": 1.13, "RPBE": 1.03, "rev-vdW-DF2": 1.03, "HSE06": 1.17}, {"member": "I", "r²SCAN+rVV10": 0.76, "RPBE": 0.67, "rev-vdW-DF2": 0.67, "HSE06": 0.8}], "agreement": {"margin": 0.03, "all methods": {"on_each_member's_sign": {"agree": 4, "disagree": 0}, "on_each_pair's_order": {"agree": 6, "disagree": 0}}, "RPBE against r²SCAN+rVV10": {"on_each_member's_sign": {"agree": 4, "disagree": 0}, "on_each_pair's_order": {"agree": 6, "disagree": 0}, "mean_difference": -0.0925, "mean_absolute_difference_as_percent_of_the_mean_size": 7.2, "mean_absolute_difference_in_changes_between_members_as_percent_of_their_mean_size": 3.7}, "rev-vdW-DF2 against r²SCAN+rVV10": {"on_each_member's_sign": {"agree": 4, "disagree": 0}, "on_each_pair's_order": {"agree": 6, "disagree": 0}, "mean_difference": -0.0875, "mean_absolute_difference_as_percent_of_the_mean_size": 6.8, "mean_absolute_difference_in_changes_between_members_as_percent_of_their_mean_size": 2.0}, "HSE06 against r²SCAN+rVV10": {"on_each_member's_sign": {"agree": 4, "disagree": 0}, "on_each_pair's_order": {"agree": 6, "disagree": 0}, "mean_difference": 0.055, "mean_absolute_difference_as_percent_of_the_mean_size": 4.3, "mean_absolute_difference_in_changes_between_members_as_percent_of_their_mean_size": 4.5}}}, {"quantity": "the energy to take off GeX(g), in eV", "methods_and_checks": ["r²SCAN+rVV10. Each value is one local removal from the lowest structure that a search found, with ligands from within 5 Å. What stays behind was only relaxed, so a value is an upper bound, and can jump by several eV between members with the atom that was within reach and how well its hole heals. All the methods share those structures, so their agreement doesn't make such a jump a trend in etching. None has been checked against a measurement. RPBE, rev-vdW-DF2 and HSE06 are single points on the r²SCAN+rVV10 structures and lattice, and of those only rev-vdW-DF2 has dispersion. The cell keeps the untreated lattice, so a modified layer can be strained. Energies have no zero-point, thermal or spin–orbit terms, and none is a barrier."], "members": [{"member": "F", "note": "Bonds cut: 3 Ge–Ge. It had 1 of its 1 ligand already. Its own record lists a doubt.", "r²SCAN+rVV10": 4.7, "RPBE": 3.19, "rev-vdW-DF2": 3.73, "HSE06": 4.55}, {"member": "Cl", "note": "Bonds cut: 3 Ge–Ge. It had 1 of its 1 ligand already. Its own record lists a doubt.", "r²SCAN+rVV10": 4.88, "RPBE": 3.12, "rev-vdW-DF2": 3.9, "HSE06": 4.59}, {"member": "Br", "note": "Bonds cut: 3 Ge–Ge. It had 1 of its 1 ligand already. Its own record lists a doubt.", "r²SCAN+rVV10": 4.91, "RPBE": 3.13, "rev-vdW-DF2": 3.98, "HSE06": 4.59}, {"member": "I", "note": "Bonds cut: 3 Ge–Ge. It had 1 of its 1 ligand already. Its own record lists a doubt.", "r²SCAN+rVV10": 4.79, "RPBE": 2.63, "rev-vdW-DF2": 3.64, "HSE06": 4.5}], "agreement": {"margin": 0.03, "all methods": {"on_each_member's_sign": {"agree": 4, "disagree": 0}, "on_each_pair's_order": {"agree": 2, "disagree": 3, "too_close_to_tell": 1}}, "RPBE against r²SCAN+rVV10": {"on_each_member's_sign": {"agree": 4, "disagree": 0}, "on_each_pair's_order": {"agree": 2, "disagree": 3, "too_close_to_tell": 1}, "mean_difference": -1.8, "mean_absolute_difference_as_percent_of_the_mean_size": 37.4, "mean_absolute_difference_in_changes_between_members_as_percent_of_their_mean_size": 273.6}, "rev-vdW-DF2 against r²SCAN+rVV10": {"on_each_member's_sign": {"agree": 4, "disagree": 0}, "on_each_pair's_order": {"agree": 4, "disagree": 1, "too_close_to_tell": 1}, "mean_difference": -1.01, "mean_absolute_difference_as_percent_of_the_mean_size": 20.9, "mean_absolute_difference_in_changes_between_members_as_percent_of_their_mean_size": 93.1}, "HSE06 against r²SCAN+rVV10": {"on_each_member's_sign": {"agree": 4, "disagree": 0}, "on_each_pair's_order": {"agree": 4, "disagree": 1, "too_close_to_tell": 1}, "mean_difference": -0.263, "mean_absolute_difference_as_percent_of_the_mean_size": 5.4, "mean_absolute_difference_in_changes_between_members_as_percent_of_their_mean_size": 70.8}}}, {"quantity": "the energy to take off GeX₂(g), in eV", "methods_and_checks": ["r²SCAN+rVV10. Each value is one local removal from the lowest structure that a search found, with ligands from within 5 Å. What stays behind was only relaxed, so a value is an upper bound, and can jump by several eV between members with the atom that was within reach and how well its hole heals. All the methods share those structures, so their agreement doesn't make such a jump a trend in etching. None has been checked against a measurement. RPBE, rev-vdW-DF2 and HSE06 are single points on the r²SCAN+rVV10 structures and lattice, and of those only rev-vdW-DF2 has dispersion. The cell keeps the untreated lattice, so a modified layer can be strained. Energies have no zero-point, thermal or spin–orbit terms, and none is a barrier."], "members": [{"member": "F", "note": "Bonds cut: 3 Ge–Ge and 1 Ge–F. It had 1 of its 2 ligands, and took 1 from other atoms. Its own record lists a doubt.", "r²SCAN+rVV10": 3.44, "RPBE": 1.79, "rev-vdW-DF2": 2.25, "HSE06": 3.26}, {"member": "Cl", "note": "Bonds cut: 3 Ge–Ge and 1 Ge–Cl. It had 1 of its 2 ligands, and took 1 from other atoms. Its own record lists a doubt.", "r²SCAN+rVV10": 4.1, "RPBE": 2.02, "rev-vdW-DF2": 2.89, "HSE06": 3.71}, {"member": "Br", "note": "Bonds cut: 3 Ge–Ge and 1 Ge–Br. It had 1 of its 2 ligands, and took 1 from other atoms. Its own record lists a doubt.", "r²SCAN+rVV10": 4.23, "RPBE": 2.04, "rev-vdW-DF2": 3.05, "HSE06": 3.77}, {"member": "I", "note": "Bonds cut: 3 Ge–Ge and 1 Ge–I. It had 1 of its 2 ligands, and took 1 from other atoms. Its own record lists a doubt.", "r²SCAN+rVV10": 4.31, "RPBE": 1.75, "rev-vdW-DF2": 3.07, "HSE06": 3.69}], "agreement": {"margin": 0.03, "all methods": {"on_each_member's_sign": {"agree": 4, "disagree": 0}, "on_each_pair's_order": {"agree": 2, "disagree": 3, "too_close_to_tell": 1}}, "RPBE against r²SCAN+rVV10": {"on_each_member's_sign": {"agree": 4, "disagree": 0}, "on_each_pair's_order": {"agree": 2, "disagree": 3, "too_close_to_tell": 1}, "mean_difference": -2.12, "mean_absolute_difference_as_percent_of_the_mean_size": 52.7, "mean_absolute_difference_in_changes_between_members_as_percent_of_their_mean_size": 103.6}, "rev-vdW-DF2 against r²SCAN+rVV10": {"on_each_member's_sign": {"agree": 4, "disagree": 0}, "on_each_pair's_order": {"agree": 5, "disagree": 0, "too_close_to_tell": 1}, "mean_difference": -1.21, "mean_absolute_difference_as_percent_of_the_mean_size": 30.0, "mean_absolute_difference_in_changes_between_members_as_percent_of_their_mean_size": 7.3}, "HSE06 against r²SCAN+rVV10": {"on_each_member's_sign": {"agree": 4, "disagree": 0}, "on_each_pair's_order": {"agree": 4, "disagree": 1, "too_close_to_tell": 1}, "mean_difference": -0.412, "mean_absolute_difference_as_percent_of_the_mean_size": 10.3, "mean_absolute_difference_in_changes_between_members_as_percent_of_their_mean_size": 50.7}}}, {"quantity": "the energy to take off GeX₄(g), in eV", "methods_and_checks": ["r²SCAN+rVV10. Each value is one local removal from the lowest structure that a search found, with ligands from within 5 Å. What stays behind was only relaxed, so a value is an upper bound, and can jump by several eV between members with the atom that was within reach and how well its hole heals. All the methods share those structures, so their agreement doesn't make such a jump a trend in etching. None has been checked against a measurement. RPBE, rev-vdW-DF2 and HSE06 are single points on the r²SCAN+rVV10 structures and lattice, and of those only rev-vdW-DF2 has dispersion. The cell keeps the untreated lattice, so a modified layer can be strained. Energies have no zero-point, thermal or spin–orbit terms, and none is a barrier."], "members": [{"member": "F", "note": "Bonds cut: 3 Ge–Ge and 3 Ge–F. It had 1 of its 4 ligands, and took 3 from other atoms. Its own record lists a doubt.", "r²SCAN+rVV10": 4.58, "RPBE": 2.93, "rev-vdW-DF2": 3.5, "HSE06": 4.31}, {"member": "Cl", "note": "Bonds cut: 3 Ge–Ge and 3 Ge–Cl. It had 1 of its 4 ligands, and took 3 from other atoms. Its own record lists a doubt.", "r²SCAN+rVV10": 5.53, "RPBE": 3.24, "rev-vdW-DF2": 4.38, "HSE06": 4.93}, {"member": "Br", "note": "Bonds cut: 3 Ge–Ge and 3 Ge–Br. It had 1 of its 4 ligands, and took 3 from other atoms.", "r²SCAN+rVV10": 5.76, "RPBE": 3.17, "rev-vdW-DF2": 4.62, "HSE06": 4.94}, {"member": "I", "note": "Bonds cut: 3 Ge–Ge and 3 Ge–I. It had 1 of its 4 ligands, and took 3 from other atoms. Its own record lists a doubt.", "r²SCAN+rVV10": 5.78, "RPBE": 2.66, "rev-vdW-DF2": 4.54, "HSE06": 4.78}], "agreement": {"margin": 0.03, "all methods": {"on_each_member's_sign": {"agree": 4, "disagree": 0}, "on_each_pair's_order": {"agree": 2, "disagree": 3, "too_close_to_tell": 1}}, "RPBE against r²SCAN+rVV10": {"on_each_member's_sign": {"agree": 4, "disagree": 0}, "on_each_pair's_order": {"agree": 2, "disagree": 3, "too_close_to_tell": 1}, "mean_difference": -2.41, "mean_absolute_difference_as_percent_of_the_mean_size": 44.6, "mean_absolute_difference_in_changes_between_members_as_percent_of_their_mean_size": 123.0}, "rev-vdW-DF2 against r²SCAN+rVV10": {"on_each_member's_sign": {"agree": 4, "disagree": 0}, "on_each_pair's_order": {"agree": 5, "disagree": 0, "too_close_to_tell": 1}, "mean_difference": -1.15, "mean_absolute_difference_as_percent_of_the_mean_size": 21.3, "mean_absolute_difference_in_changes_between_members_as_percent_of_their_mean_size": 12.8}, "HSE06 against r²SCAN+rVV10": {"on_each_member's_sign": {"agree": 4, "disagree": 0}, "on_each_pair's_order": {"agree": 3, "disagree": 1, "too_close_to_tell": 2}, "mean_difference": -0.673, "mean_absolute_difference_as_percent_of_the_mean_size": 12.4, "mean_absolute_difference_in_changes_between_members_as_percent_of_their_mean_size": 62.9}}}]}